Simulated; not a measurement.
{"formula": "Mn3CP", "space_group": "Cmcm", "property": "plasma frequency and Fermi velocity", "method": {"name": "r²SCAN", "program": "The DFT code and BoltzTraP2 26.3.1", "known_error": "In our tests on 28 metals, its plasma frequencies missed the measured ones by 13% in the median and were mostly too high, most of all in the magnets Fe and FeSn, at 1.7 and 2.6 times the measured."}, "notes": ["BoltzTraP2 interpolated the bands from 308 irreducible k-points. The sums over the Fermi surface are at 300 K, without spin–orbit coupling. The plasma frequency is Drude's, unscreened. All electrons are taken to have one mean free path λ, which isn't calculated. Correlations that make electrons heavier are left out.", "These are the figures of the magnetic order that is given, and can change much with that order.", "The remaining notes are on the crystal's structure and ground state.", "r²SCAN can give a metal moments that are too large, or that the real one lacks, and can choose the wrong order."], "caution": "The crystal's structure or ground state is in some doubt; see the notes after the results.", "values": {"plasma_frequency_eV": 1.86, "rms_fermi_velocity_1e5_m_per_s": 1.89, "resistivity_times_mean_free_path_1e-16_ohm_m2": 30.2, "lowest_plasma_frequency_eV": 1.67, "highest_plasma_frequency_eV": 1.99, "resistivity_times_mean_free_path_along_best_axis_1e-16_ohm_m2": 26.4, "resistivity_times_mean_free_path_along_worst_axis_1e-16_ohm_m2": 34.3}, "structure": {"cell": {"a": 3.062, "b": 9.902, "c": 7.249}, "sites": [["Mn", "4c", 0, 0.0635, 0.25], ["Mn", "8f", 0, 0.3696, 0.0574], ["C", "4a", 0, 0, 0], ["P", "4c", 0, 0.7409, 0.25]], "relaxed_in": "r²SCAN", "starting_structure": "a calculated one from the Alexandria database"}, "ground_state": {"method": "r²SCAN", "program": "dft", "energy_above_hull_meV_per_atom": 48, "magnetic_order": "antiferromagnetic"}, "notes_on_the_results": {"notes": ["The plasma frequency is 1.99 eV along b, 1.91 along a and 1.67 along c, with a root mean square of 1.86. On their own k-mesh, these sums have 0.41 states per eV and atom at the Fermi level.", "The resistivity times λ is 26.4 × 10⁻¹⁶ Ω m² along c, 30.8 along a and 34.3 along b, with a harmonic mean of 30.2.", "The remaining notes are on the crystal's structure and ground state.", "Against the structure on which the magnetic orders were first compared, the lowest one's relaxation strains the crystal by up to 1.4% and shifts atoms by up to 0.06 Å."]}, "run_times": {"this_property": ["r²SCAN single point with band energies, 3 runs (10 atoms, 864 k-points, spin-polarised): from 29 s (bands at 144 k-points) to 38 s (bands at 320 k-points) on 16 vCPUs (AMD EPYC), summing to 1.7 min.", "BoltzTraP2, band interpolation and Boltzmann transport, 2 runs (10 atoms, 10 bands): 7 s (144 irreducible k-points) and 7 s (308 irreducible k-points) on 4 vCPUs (AMD EPYC).", "Together these used 28 vCPU-minutes."]}}